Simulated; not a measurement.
{"material": "GaN with Zn on 8.33% of the cation sites and Si on 8.33% of the cation sites, as a (0001) film at +2% biaxial strain", "series": ["GaN with 4 X on cation sites and 4 Si on cation sites, in a cell of 48 formula units, as a film at +2% strain: the element X changes", "GaN with 4 Zn on cation sites and 4 X on cation sites, in a cell of 48 formula units, as a film at +2% strain: the element X changes", "GaN with 4 Zn on cation sites and 4 Si on cation sites, in a cell of 48 formula units, as a film: the strain changes", "GaN with n Zn on cation sites and n Si on cation sites, in a cell of 48 formula units, as a film at +2% strain: the number n changes"], "method": "Plane-wave PAW DFT in our DFT code, with static nuclei, in a neutral periodic cell of 48 formula units, Ga40Zn4Si4N48. Structures were searched with the learned potential PET-MAD, which also proposed the steps, and relaxed on r²SCAN+rVV10's forces at the k-point (¼, ¼, ¼). Values in r²SCAN, PBEsol and LDA are each relaxed again in that functional, on its own lattice, and HSE06's are single points on the r²SCAN+rVV10 structures. Energies, gaps and charges are taken on four k-points that include Γ, after a search for lower electronic states, which also tries spin in the main method, and in the others if the gap is narrow. A gap is between the last filled and the first empty level there, a defect's included. The smooth cutoff is centred at 570 eV, or 510 eV in HSE06. The film is a bulk cell with no surfaces, whose plane is held at this strain from the same composition's stress-free wurtzite phase (positive is tensile). Its height is free. The cations are in one fixed quasi-random arrangement. Coordinations are Hoppe's effective ones, with their weighted bond lengths. The dopants' and vacancies' sites aren't searched again in the reversed state, so it can differ in energy. Uniform reversal is a climbing elastic band on which the columns of atoms along c are held in step. The atoms are otherwise free. A barrier is its top over the starting state. That top wasn't tested for a second unstable direction, so a lower way may lie beside it. The polarisation is half the charge that a reversal moves along c, by Berry phases. Those phases, and the images' and the reversed state's energies, are at (¼, ¼, ¼). The steepest slope is the field along c at which the band's own path would run downhill throughout. Nothing is relaxed in a field, so it only estimates the intrinsic coercive field. Real films switch by nuclei and moving walls, at lower fields. The free path holds no atoms, and its barrier depends on the cell's size. It was searched with PET-MAD, on which its way between the saddles rests. The other methods have only the saddle that is highest in the main one.", "known_errors": ["The checks against measurements give mean differences, for r²SCAN+rVV10 unless another method is named. Our marks were set beforehand. A value's is in brackets, and changes between compositions or stresses have to be within 50% of their size, with 80% going the right way.", "The polarisation, against the remanent one of AlScN, AlBN, AlYN, AlGdN, GaScN and ZnMgO films: 7% off on 15 values (mark 10%); the changes are 37% off; 6 of 6 go the right way. This met our marks.", "The steepest slope of a uniform reversal's energy against its polarisation, in stress-free cells, against alloy films' coercive fields: 4.0 times as large on 9 values (mark 50%). This missed our marks. In clamped AlScN it's 6 times. Films switch by nuclei and moving walls.", "That slope's relative changes, against those of coercive fields: the changes are 39% off; 12 of 14 go the right way. This met our marks.", "Barriers have no measured values. Other dopants weren't checked, nor the effects of vacancies.", "VASP's r²SCAN+rVV10 differs by 1% on 6 barriers (of 228 meV per formula unit on average).", "In undoped crystals, on 24 barriers (of 409 meV per formula unit on average), the differences from the RPA are 3% for r²SCAN+rVV10, 4% for r²SCAN, 8% for PBEsol, 4% for LDA and 2% for HSE06.", "The free path is searched twice, the second time harder, and the lower sound one is kept. ", "Our DFT code warns that the Berry phases' mesh is coarse, but 2×2×4 k-points changed 7 polarisations by 0.2% at most.", "Another quasi-random arrangement of the dopants changed 12 uniform barriers by 4% on average, and 19 meV per formula unit at most."], "starting_state": {"r²SCAN+rVV10": {"a_A": 3.225, "c_A": 5.106, "c_over_a": 1.583, "mean_u": 0.3814, "least_and_most_buckling_of_a_column_A": [0.55, 0.69], "volume_per_cation_site_A3": 23.0, "by_element": {"Ga": {"coordination": 3.9, "bond_A": 1.957, "bader_charge_e": 1.66}, "Zn": {"coordination": 4.0, "bond_A": 2.032, "bader_charge_e": 1.12}, "Si": {"coordination": 3.9, "bond_A": 1.797, "bader_charge_e": 3.12}, "N": {"coordination": 3.8, "bond_A": 1.941, "bader_charge_e": -1.74}}, "mean_stress_in_the_plane_GPa": 8.2}, "gap_eV": {"r²SCAN+rVV10": 1.9, "HSE06": 2.81}}, "uniform_reversal": {"by the layered hexagonal structure": {"motion": "Each buckled layer flattens, and buckles the other way.", "barrier_meV_per_formula_unit": {"r²SCAN+rVV10": 460.0, "r²SCAN": 461.5, "PBEsol": 433.1, "LDA": 451.1, "HSE06": 468.8}, "polarisation_uC_per_cm2": {"r²SCAN+rVV10": 128.2, "r²SCAN": 127.8, "PBEsol": 127.9, "LDA": 130.3}, "steepest_slope_as_a_field_there_and_back_MV_per_cm": {"r²SCAN+rVV10": [37.5, 37.1], "r²SCAN": [37.9, 37.5], "PBEsol": [35.5, 35.0], "LDA": [37.3, 36.8]}, "reversed_state's_energy_meV_per_formula_unit": {"r²SCAN+rVV10": 0.6, "r²SCAN": 0.7, "PBEsol": 0.6, "LDA": 0.5}, "r²SCAN+rVV10": {"anions'_mean_travel_against_the_cations_A": 1.21, "effective_charge_of_an_anion_over_that_travel_e": -3.04, "images": {"charge_switched_uC_per_cm2": [0.0, 6.5, 19.4, 37.2, 61.0, 91.2, 128.1, 164.4, 195.3, 220.0, 237.9, 250.2, 256.4], "energy_meV_per_formula_unit": [0.0, 16.8, 70.5, 160.1, 285.2, 405.7, 460.6, 408.4, 288.7, 161.0, 71.2, 17.8, 0.6], "largest_force_left_eV_per_A": 0.03}}, "top": {"r²SCAN+rVV10": {"a_A": 3.225, "c_A": 4.815, "c_over_a": 1.493, "mean_u": 0.5001, "least_and_most_buckling_of_a_column_A": [-0.01, 0.01], "volume_per_cation_site_A3": 21.69, "by_element": {"Ga": {"coordination": 3.3, "bond_A": 1.893, "bader_charge_e": 1.7}, "Zn": {"coordination": 3.1, "bond_A": 1.929, "bader_charge_e": 1.13}, "Si": {"coordination": 3.5, "bond_A": 1.771, "bader_charge_e": 3.13}, "N": {"coordination": 3.3, "bond_A": 1.88, "bader_charge_e": -1.77}}, "mean_stress_in_the_plane_GPa": -8.2}, "gap_eV": {"r²SCAN+rVV10": 1.99, "HSE06": 2.82}}}}, "lowest_free_path_found": {"search": "PET-MAD relaxed 10 paths, towards 1 reversed state. The one that was kept, by its r²SCAN+rVV10 top, began as the route by the layered hexagonal structure, taken by single columns. It has 19 high summits in PET-MAD, of which r²SCAN+rVV10 refined 1.", "barrier_meV_per_formula_unit": {"r²SCAN+rVV10": 99.6, "r²SCAN": 94.4, "PBEsol": 93.4, "LDA": 100.0, "HSE06": 92.5}, "r²SCAN+rVV10": {"barrier_eV_per_cell": 4.78, "barrier_over_the_lowest_uniform_one": 0.22, "columns_at_the_top": {"under a fifth of the way": 16, "on their way": 1, "over four fifths of the way": 7}}, "top": {"r²SCAN+rVV10": {"a_A": 3.225, "c_A": 5.176, "c_over_a": 1.605, "mean_u": 0.4546, "least_and_most_buckling_of_a_column_A": [-0.66, 0.72], "volume_per_cation_site_A3": 23.32, "by_element": {"Ga": {"coordination": 3.9, "bond_A": 1.951, "bader_charge_e": 1.67}, "Zn": {"coordination": 3.8, "bond_A": 2.022, "bader_charge_e": 1.12}, "Si": {"coordination": 4.0, "bond_A": 1.789, "bader_charge_e": 3.13}, "N": {"coordination": 3.8, "bond_A": 1.933, "bader_charge_e": -1.74}}, "mean_stress_in_the_plane_GPa": 6.2}, "gap_eV": {"r²SCAN+rVV10": 1.84, "HSE06": 2.73}}}, "changes": {"from": "GaN with Zn on 8.33% of the cation sites and Si on 8.33% of the cation sites, as a (0001) film at 0% biaxial strain", "the barrier to uniform reversal by the layered hexagonal structure, in meV per formula unit": {"r²SCAN+rVV10": -93.8, "r²SCAN": -86.8, "PBEsol": -90.5, "LDA": -96.7, "HSE06": -89.7, "methods_agree_on_the_sign": "yes"}, "the barrier on the lowest free path found, in meV per formula unit": {"r²SCAN+rVV10": -9.7, "r²SCAN": -8.4, "PBEsol": -9.3, "LDA": -10.4, "HSE06": -7.5, "methods_agree_on_the_sign": "yes"}, "the polarisation that reverses by the layered hexagonal structure, in μC/cm²": {"r²SCAN+rVV10": -7.5, "r²SCAN": -7.2, "PBEsol": -7.4, "LDA": -7.8, "methods_agree_on_the_sign": "yes"}}, "r²SCAN+rVV10_structure_at_the_top_by_the_layered_hexagonal_structure": {"cell_A": [[9.676, 0.0, 0.0], [0.0, 11.173, 0.0], [0.0, 0.0, 9.629]], "fractional_positions": {"Ga": "0.0029 0.9992 0.9772; 0.1693 0.2475 0.9741; 0.9993 0.1692 0.2221; 0.1709 0.4202 0.2134; 0.9987 0.9988 0.4641; 0.1685 0.2546 0.4654; 0.9993 0.1665 0.7188; 0.1632 0.4125 0.7238; 0.0003 0.5002 0.9725; 0.1666 0.7522 0.9588; 0.0027 0.6654 0.2234; 0.1708 0.9128 0.2331; 0.0029 0.4996 0.4658; 0.1711 0.7447 0.4826; 0.9980 0.6667 0.7174; 0.1660 0.9200 0.7088; 0.3335 0.9992 0.9780; 0.4967 0.2516 0.9617; 0.3368 0.1660 0.2347; 0.4965 0.4224 0.2153; 0.4997 0.2561 0.4794; 0.3327 0.1619 0.7067; 0.3349 0.5008 0.9338; 0.5013 0.7490 0.9603; 0.5002 0.9109 0.2218; 0.4972 0.7446 0.4810; 0.5014 0.9196 0.7200; 0.8337 0.2523 0.9735; 0.6628 0.1699 0.2104; 0.6650 0.0002 0.4652; 0.8305 0.2484 0.4670; 0.6662 0.1641 0.7299; 0.8345 0.4161 0.7161; 0.6669 0.5003 0.9606; 0.8336 0.7488 0.9783; 0.8291 0.9174 0.2103; 0.6624 0.5000 0.4778; 0.8326 0.7527 0.4631; 0.6711 0.6693 0.7179; 0.8328 0.9187 0.7310", "Zn": "0.3364 0.9981 0.4661; 0.5032 0.4137 0.7274; 0.3329 0.6722 0.7376; 0.6638 0.0003 0.9738", "Si": "0.3355 0.6612 0.2080; 0.3340 0.5029 0.5002; 0.8315 0.4190 0.2245; 0.6642 0.6615 0.2228", "N": "0.0000 0.9982 0.2222; 0.1687 0.2540 0.2253; 0.0001 0.1692 0.4604; 0.1797 0.4263 0.4722; 0.9990 0.0021 0.7194; 0.1652 0.2478 0.7145; 0.9998 0.1679 0.9805; 0.1682 0.4172 0.9634; 0.9916 0.4926 0.2241; 0.1828 0.7406 0.2236; 0.9994 0.6664 0.4565; 0.1636 0.9109 0.4667; 0.9982 0.4999 0.7149; 0.1606 0.7521 0.7187; 0.0022 0.6656 0.9844; 0.1660 0.9150 0.9757; 0.3339 0.9998 0.2088; 0.4990 0.2564 0.2239; 0.3338 0.1708 0.4715; 0.4860 0.4278 0.4610; 0.3336 0.9968 0.7358; 0.4996 0.2452 0.7176; 0.3336 0.1673 0.9703; 0.4984 0.4209 0.9794; 0.3309 0.5106 0.2284; 0.4980 0.7293 0.2208; 0.3343 0.6526 0.4575; 0.5027 0.9072 0.4556; 0.3288 0.4999 0.7060; 0.5073 0.7509 0.7219; 0.3327 0.6636 0.9871; 0.4975 0.9106 0.9862; 0.6660 0.0028 0.2346; 0.8309 0.2635 0.2184; 0.6644 0.1702 0.4686; 0.8317 0.4174 0.4440; 0.6676 0.9996 0.7043; 0.8334 0.2525 0.7225; 0.6663 0.1728 0.9714; 0.8330 0.4201 0.9968; 0.6770 0.5035 0.2237; 0.8209 0.7437 0.2186; 0.6665 0.6650 0.4398; 0.8334 0.9163 0.4695; 0.6731 0.5041 0.7159; 0.8341 0.7502 0.7230; 0.6657 0.6642 0.0010; 0.8370 0.9144 0.9717"}}, "run_times": ["one route's r²SCAN+rVV10 relaxations and elastic bands in our DFT code, with starts and steps from PET-MAD (96 atoms): 953 s on 8 vCPUs (AMD EPYC 9755).", "a search for paths with PET-MAD, and its r²SCAN+rVV10 saddles in our DFT code, 2 runs (96 atoms): 2,890 to 5,993 s each on 16 vCPUs (AMD EPYC 9755).", "r²SCAN+rVV10 single points in our DFT code, with a search for lower electronic states and Bader charges (96 atoms): 488 s on 8 vCPUs (AMD EPYC 9755).", "the phases, bands and saddle relaxed again in r²SCAN, in our DFT code, with steps from PET-MAD (96 atoms): 658 s on 8 vCPUs (AMD EPYC 9755).", "r²SCAN single points in our DFT code, with a search for lower electronic states (96 atoms): 122 s on 8 vCPUs (AMD EPYC 9755).", "the phases, bands and saddle relaxed again in PBEsol, in our DFT code, with steps from PET-MAD (96 atoms): 562 s on 8 vCPUs (AMD EPYC 9755).", "PBEsol single points in our DFT code, with a search for lower electronic states (96 atoms): 87 s on 8 vCPUs (AMD EPYC 9755).", "the phases, bands and saddle relaxed again in LDA, in our DFT code, with steps from PET-MAD (96 atoms): 627 s on 8 vCPUs (AMD EPYC 9755).", "LDA single points in our DFT code, with a search for lower electronic states (96 atoms): 61 s on 8 vCPUs (AMD EPYC 9755).", "HSE06 single points in our DFT code, with a search for lower electronic states (96 atoms): 29 s on one H100.", "r²SCAN+rVV10 single points in our DFT code, with a search for lower electronic states and Berry phases (96 atoms): 266 s on 8 vCPUs (AMD EPYC 9755).", "r²SCAN single points in our DFT code, with a search for lower electronic states and Berry phases (96 atoms): 274 s on 8 vCPUs (AMD EPYC 9755).", "PBEsol single points in our DFT code, with a search for lower electronic states and Berry phases (96 atoms): 203 s on 8 vCPUs (AMD EPYC 9755).", "LDA single points in our DFT code, with a search for lower electronic states and Berry phases (96 atoms): 129 s on 8 vCPUs (AMD EPYC 9755)."]}